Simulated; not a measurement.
{"formula": "Sc2MgAl", "space_group": "P4/mmm", "property": "Bader charges", "method": {"name": "r²SCAN, with Bader's analysis of the density", "program": "our DFT code", "known_error": "In our tests on over 100 crystals, our DFT code's and VASP's mean charges of an element differed by 0.01 e in the median, and by about 0.3 e at most, in perchlorates, where our DFT code's match a calculation with all the electrons."}, "notes": ["A Bader charge is not an oxidation state: in a salt it's usually smaller, and in an alloy it also counts how the atoms share the space.", "Our own script averages the atoms' charges, and gives any maximum of the density on a bond between two like atoms of a non-metal or metalloid to those atoms.", "Electrons between the atoms, as in an electride, count as an atom's unless the density has a maximum there."], "caution": "The crystal's structure or ground state is in some doubt; see the notes after the results.", "structure": {"cell": {"a": 3.156, "c": 8.563}, "sites": [["Sc", "2g", 0, 0, 0.2737], ["Mg", "1c", 0.5, 0.5, 0], ["Al", "1d", 0.5, 0.5, 0.5]], "relaxed_in": "r²SCAN", "starting_structure": "a calculated one from the Open Quantum Materials Database"}, "values": {"mean_charges_e": {"Sc": 1.07, "Mg": -0.53, "Al": -1.61}, "mean_basin_volumes_Å3": {"Sc": 15.5, "Mg": 25.8, "Al": 28.5}}, "ground_state": {"method": "r²SCAN", "program": "our DFT code", "energy_above_hull_meV_per_atom": 37, "magnetic_order": "antiferromagnetic", "kind_of_order_is_decided_in_this_method": false}, "notes_on_the_results": {"notes": ["The remaining notes are on the crystal's structure and ground state.", "Started from a learned potential's guess instead, DFT relaxes the crystal into another form, with space group P4/mmm and 21.08 Å³ per atom, which is 10 meV per atom lower.", "The crystal lies 37 meV per atom above another structure of this formula, one from the Materials Project in space group Fm-3m.", "Only some starts reach its moments, and DFT often gives such a metal moments that the real one lacks, so this one's may not be real."]}, "run_times": {"this_property": ["Our DFT code, r²SCAN single point with Bader charges (8 atoms, 1,350 k-points, spin-polarised): 47 s on 16 vCPUs (Intel Xeon)."]}}